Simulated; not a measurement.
{"formula": "K(H2SeO3)(HSeO3)", "space_group": "P2_1/c", "property": "orbital make-up of the electronic states", "method": {"name": "r²SCAN+rVV10, with Löwdin's projections of the states", "program": "our DFT code", "known_error": "In our tests on 61 crystals, our DFT code and VASP agreed within 0.05 eV on a centre and 1 point on a share nine times in ten, but another choice of orbitals often changes a share by 10 to 60% of itself, and typically moves a centre by 0.1 eV, or by 0.3 for an early metal's d and 0.7 for a metal's p."}, "notes": ["Our DFT code projects the states on free atoms' orbitals, made orthogonal by Löwdin's method, and our own script averages over energy, so counts and shares are approximate.", "A shell's centre is the mean energy of the middle 80% of its filled states, over all its element's atoms, and its marks are the means around their 10% and 90% points. Its count includes its share of the bonds, so a formally empty shell has one too.", "Energies are from the valence-band top, and states are counted down to −12 eV, or −17 for K 3p. A shell may have gaps between its marks, so its centre is a mean and needn't be a level. Weight in a distant band can pull a mark far out, and the centre too.", "The shares of the highest filled and the lowest empty state are means over any states that are degenerate with them. Those within 0.3 eV can differ, since a flatter band nearby can outweigh that state.", "The rest of the states lies in shells that aren't named, such as most elements' outer s, or in no orbital, as between the atoms. Most metals' empty p shells aren't projected on, so their neighbours' counts and shares take in part of that weight.", "These states are calculated without spin–orbit coupling, which would split Se 4p.", "The remaining notes are on the crystal's structure and ground state.", "The gap in r²SCAN+rVV10 is typically 20 to 30% too narrow, by our tests."], "caution": "Some of these results are doubtful; see the notes after them.", "values": {"filled_shells": {"K 3p": {"electrons_per_atom": 6.0, "centre_eV": -10.85, "lower_mark_eV": -11.1, "upper_mark_eV": -10.6}, "H 1s": {"electrons_per_atom": 0.4, "centre_eV": -6.66, "lower_mark_eV": -11.1, "upper_mark_eV": -2.9}, "Se 4p": {"electrons_per_atom": 2.2, "centre_eV": -4.56, "lower_mark_eV": -7.3, "upper_mark_eV": -1.2}, "O 2p": {"electrons_per_atom": 4.9, "centre_eV": -2.68, "lower_mark_eV": -7.0, "upper_mark_eV": -0.5}}, "shares_within_0.3_eV_of_the_valence_band_top_percent": {"O 2p": 76, "Se 4p": 11, "H 1s": 1, "the rest": 12}, "shares_within_0.3_eV_of_the_conduction_band_bottom_percent": {"Se 4p": 55, "O 2p": 26, "H 1s": 2, "the rest": 17}, "shares_of_the_highest_filled_state_percent": {"O 2p": 75, "Se 4p": 13, "H 1s": 1, "the rest": 12}, "shares_of_the_lowest_empty_state_percent": {"Se 4p": 55, "O 2p": 23, "H 1s": 3, "the rest": 19}}, "structure": {"cell": {"a": 6.2, "b": 16.084, "c": 6.076, "beta": 91.46}, "sites": [["K", "4e", 0.2518, -0.0003, 0.3168], ["H", "4e", 0.0282, 0.6718, 0.0572], ["H", "4e", 0.2367, 0.5126, 0.3777], ["H", "4e", 0.4655, 0.1785, 0.5672], ["Se", "4e", 0.2142, 0.151, 0.8254], ["Se", "4e", 0.3001, 0.6525, 0.3163], ["O", "4e", 0.0713, 0.1116, 0.6111], ["O", "4e", 0.0929, 0.7076, 0.1833], ["O", "4e", 0.1405, 0.5644, 0.384], ["O", "4e", 0.3708, 0.0691, 0.8993], ["O", "4e", 0.4058, 0.2139, 0.6872], ["O", "4e", 0.4356, 0.6129, 0.1102]], "relaxed_in": "r²SCAN+rVV10", "starting_structure": "a calculated one from the Materials Project"}, "ground_state": {"method": "r²SCAN+rVV10", "program": "our DFT code", "energy_above_hull_meV_per_atom": 0, "magnetic_order": "none"}, "notes_on_the_results": {"notes": ["What a shell has below the lowest energy that is counted, as in the 2s bands of N, O and F, is left out, so its count can be short. That limit may run through a band here, so the marks and centres of H 1s may depend on it.", "The highest energy at which K 3p holds most of the states is −10.69 eV, and the next band begins 0.15 eV above that."]}, "run_times": {"this_property": ["Our DFT code, r²SCAN+rVV10 single point with density of states (48 atoms, 48 k-points, 324-point k-mesh for the density of states): 2.1 min on 16 vCPUs (AMD EPYC)."]}}